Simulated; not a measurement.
{"formula": "LiLaBe2H8", "space_group": "P-3", "property": "orbital make-up of the electronic states", "method": {"name": "r²SCAN, with Löwdin's projections of the states", "program": "our DFT code", "known_error": "In our tests on 61 crystals, our DFT code and VASP agreed within 0.05 eV on a centre and 1 point on a share nine times in ten, but another choice of orbitals often changes a share by 10 to 60% of itself, and typically moves a centre by 0.1 eV, or by 0.3 for an early metal's d and 0.7 for a metal's p."}, "notes": ["Our DFT code projects the states on free atoms' orbitals, made orthogonal by Löwdin's method, and our own script averages over energy, so counts and shares are approximate.", "A shell's centre is the mean energy of the middle 80% of its filled states, over all its element's atoms, and its marks are the means around their 10% and 90% points. Its count includes its share of the bonds, so a formally empty shell has one too.", "Energies are from the valence-band top, and states are counted down to −12 eV, or −17 for La 5d. A shell may have gaps between its marks, so its centre is a mean and needn't be a level. Weight in a distant band can pull a mark far out, and the centre too.", "The shares of the highest filled and the lowest empty state are means over any states that are degenerate with them. Those within 0.3 eV can differ, since a flatter band nearby can outweigh that state.", "The rest of the states lies in shells that aren't named, such as most elements' outer s, or in no orbital, as between the atoms. Most metals' empty p shells aren't projected on, so their neighbours' counts and shares take in part of that weight.", "The d shell of La is wide enough to take in part of the neighbours' states, so its weight in the filled states can be too high.", "The f shell of La is empty in the free atom, so its count is mixed in from other states, and its weight in the filled states depends much on the projection.", "r²SCAN puts the empty f levels of La too low, so their share of the lowest empty states can be too high.", "The remaining notes are on the crystal's structure and ground state.", "The gap in r²SCAN is typically 20 to 30% too narrow, by our tests."], "structure": {"cell": {"a": 4.499, "c": 6.676}, "sites": [["Li", "1a", 0, 0, 0], ["La", "1b", 0, 0, 0.5], ["Be", "2d", "1/3", "2/3", 0.2487], ["H", "2d", "1/3", "2/3", 0.4735], ["H", "6g", 0.0675, 0.3316, 0.2045]], "relaxed_in": "r²SCAN", "starting_structure": "a calculated one from the Alexandria database"}, "values": {"filled_shells": {"La 5d": {"electrons_per_atom": 1.7, "centre_eV": -2.03, "lower_mark_eV": -4.1, "upper_mark_eV": -0.7}, "La 4f": {"electrons_per_atom": 0.2, "centre_eV": -0.63, "lower_mark_eV": -2.0, "upper_mark_eV": -0.2}, "H 1s": {"electrons_per_atom": 1.1, "centre_eV": -1.8, "lower_mark_eV": -4.2, "upper_mark_eV": -0.3}}, "shares_within_0.3_eV_of_the_valence_band_top_percent": {"H 1s": 64, "La 4f": 4, "La 5d": 3, "the rest": 28}, "shares_within_0.3_eV_of_the_conduction_band_bottom_percent": {"La 5d": 68, "La 4f": 16, "H 1s": 5, "the rest": 11}, "shares_of_the_highest_filled_state_percent": {"H 1s": 66, "La 4f": 5, "La 5d": 1, "the rest": 28}, "shares_of_the_lowest_empty_state_percent": {"La 5d": 85, "H 1s": 7, "the rest": 8}}, "ground_state": {"method": "r²SCAN", "program": "our DFT code", "energy_above_hull_meV_per_atom": 0, "magnetic_order": "none"}, "run_times": {"this_property": ["Our DFT code, r²SCAN single point with density of states (12 atoms, 196 k-points, 1,764-point k-mesh for the density of states): 11 s on 16 vCPUs (Intel Xeon)."]}}